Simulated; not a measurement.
{"reaction": "IrCp(cod) → IrCp + cod", "what": "Loss of cod from (1,5-cyclooctadiene)(cyclopentadienyl)iridium as a neutral molecule, in the gas", "ligands": {"Cp": "cyclopentadienyl", "cod": "1,5-cyclooctadiene"}, "about": "Each species is calculated as one uncharged molecule in vacuum, in its lowest form found, whatever its form in a real solid, liquid or vapour. Molecules are chosen to fill series, and some have never been made.", "series": ["Loss of cod from MCp(cod) as a neutral molecule, in the gas", "Loss of L from IrCpL as a neutral molecule, in the gas", "Loss of cod from Ir(cod)Z as a neutral molecule, in the gas"], "method": {"program": "The DFT code, in Gaussian basis sets, with all electrons and scalar relativity (X2C).", "structures": "Shapes, conformers and spins were searched with the learned potential OrbMol-v2. The lowest few of each spin were then relaxed in PBE0-D3(BJ), which also gave the harmonic vibrations. That used x2c-TZVPPall on C and H, and the energies' basis on other atoms.", "energies": "Single points on those structures, each with a search for lower electronic states, in x2c-TZVPPall (quadruple zeta from K on) with added diffuse functions, and with no counterpoise correction. Open shells are unrestricted, and so is a singlet where that lowers it. Each species has the spin that is lowest in ωB97M-V, which is the main method. ωB97M(2) is a double hybrid. Its second-order term can fail badly for a partly filled d shell, above all in the first row.", "CCSD(T)": "On restricted Hartree–Fock orbitals, in x2c-TZVPPall, plus MP2's change on going to x2c-QZVPPall with added diffuse functions. Hf to Hg instead have cc-pwCVTZ-PP and cc-pwCVQZ-PP, with core potentials. The valence is correlated, with any shells just under it, and the rest is frozen. It isn't extrapolated to a complete basis.", "thermal_terms": "An ideal gas at 1 bar, of rigid rotors with PBE0-D3(BJ)'s unscaled harmonic vibrations. The entropy of modes under about 100 cm⁻¹ is damped by Grimme's formula. Only one conformer counts, so entropies and free energies of floppy molecules are rough. All the methods share these terms, and the spin–orbit shift.", "charges_and_bond_orders": "Intrinsic charges and spin populations come from the DFT code's own form of intrinsic atomic orbitals, and bond orders are Wiberg–Mayer indices in similar orbitals.", "spin_orbit_coupling": "Its shift is that of self-consistent two-component PBE0, in a triple-zeta basis with spin–orbit core potentials on heavy atoms. A light degenerate radical has its first-order lowering instead, and a free F, Cl or Br atom has its hydride's shift plus that lowering (an atom's from the DFT code's built-in PBE atom)."}, "check_against_measurements": "This reaction counts as unchecked, as the check had too few cases like it. On 25 measured binding enthalpies of neutral ligands (mostly CO on transition metals, and amines and ethers on group 13), ωB97M-V is off by a mean of 13 kJ/mol (12%), and misses the marks that were set beforehand.", "check_of_the_search": "Of 139 random reactions that were searched again, with 2.5 times the effort and other random starts, 0 of 263 species and 2 of 32 saddles came out over 4 kJ/mol lower. The largest fall in a barrier was 41 kJ/mol (13%). The reaction enthalpies moved by a mean of 0.1 kJ/mol (0.04%). That leaves out 1 whose repeat hadn't ended.", "products_less_reactants": {"enthalpy_at_298_K_kJ_per_mol": {"ωB97M-V": 486.9, "PBE0-D3(BJ)": 501.4, "r²SCAN-D4": 494.7, "ωB97M(2)": 535.3, "CCSD(T)": 508.4}, "agreement": "The 5 values agree on its sign. They span 48 kJ/mol, or 10% of ωB97M-V's.", "its_parts_kJ_per_mol": {"ωB97M-V electronic energy": 507.8, "spin–orbit shift": -12.9, "PBE0-D3(BJ) zero-point energy": -12.2, "heating to 298 K": 4.2}, "PBE0-D3(BJ)_entropy_at_298_K_J_per_mol_K": 213, "ωB97M-V_Gibbs_energy_at_1_bar_kJ_per_mol": {"298 K": 423, "500 K": 380, "700 K": 337}, "D3(BJ)_dispersion's_part_of_PBE0's_value_kJ_per_mol": 30.4}, "the_broken_bond_in_PBE0-D3(BJ)": {"ligand": "cod", "binds": "by 4 of its 4 possible donor atoms", "distances_Å": {"Ir–C": [2.091, 2.1, 2.101, 2.105]}, "sum_of_those_bonds'_orders": 2.29, "ligand's_intrinsic_charge_e": -0.45, "ligand's_Bader_charge_e": -0.32, "electronic_energy_to_part_the_unrelaxed_fragments_kJ_per_mol": 712, "their_relaxation_afterwards_kJ_per_mol": {"the rest": -14, "the ligand": -174}}, "ceilings_on_the_rate": {"method": "A rough ceiling, as no path was searched: the equilibrium constant, times the rate at which the two products would rejoin if every collision of hard spheres 5 Å across did so, and at most kT/h. A barrier to rejoining, a change of spin or the need to line up makes the real rate lower, perhaps by powers of ten. It's the forward rate alone, in the high-pressure limit, so a small molecule at a reactor's pressure can be far slower, and a surface far faster. The rates aren't checked against measurements, and an error of 10 kJ/mol changes one 8-fold at 300 °C. The methods share their entropies, whose error can be tenfold too, and isn't in the spread.", "200 °C": {"log10_of_the_rate_per_s": {"ωB97M-V": -32.9, "PBE0-D3(BJ)": -34.5, "r²SCAN-D4": -33.8, "ωB97M(2)": -38.3, "CCSD(T)": -35.3}, "spread_across_methods_in_powers_of_ten": 5.3, "in_ωB97M-V": {"set_by": "the products' parting", "ΔH_kJ_per_mol": 486, "log10_of_the_prefactor_of_exp(−ΔH/RT)_per_s": 20.8}}, "300 °C": {"log10_of_the_rate_per_s": {"ωB97M-V": -23.6, "PBE0-D3(BJ)": -24.9, "r²SCAN-D4": -24.3, "ωB97M(2)": -28.0, "CCSD(T)": -25.5}, "spread_across_methods_in_powers_of_ten": 4.4, "in_ωB97M-V": {"set_by": "the products' parting", "ΔH_kJ_per_mol": 485, "log10_of_the_prefactor_of_exp(−ΔH/RT)_per_s": 20.7}}, "400 °C": {"log10_of_the_rate_per_s": {"ωB97M-V": -17.0, "PBE0-D3(BJ)": -18.1, "r²SCAN-D4": -17.6, "ωB97M(2)": -20.8, "CCSD(T)": -18.7}, "spread_across_methods_in_powers_of_ten": 3.8, "in_ωB97M-V": {"set_by": "the products' parting", "ΔH_kJ_per_mol": 484, "log10_of_the_prefactor_of_exp(−ΔH/RT)_per_s": 20.5}}}, "species": [{"species": "IrCp(cod)", "name": "(1,5-cyclooctadiene)(cyclopentadienyl)iridium", "formula": "C13H17Ir", "spin": "singlet", "spins_tried": ["singlet", "triplet"], "starts_relaxed": {"by the learned potential": 54, "by DFT, until clearly higher": 2}, "in_PBE0-D3(BJ)": {"bonds_to_the_centre": [{"ligand": "Cp", "count": 1, "binds": "by 5 of its 5 possible donor atoms", "distances_Å": {"Ir–C": [2.193, 2.23, 2.241, 2.266, 2.273]}, "sum_of_those_bonds'_orders": 1.24, "ligand's_intrinsic_charge_e": -0.38}, {"ligand": "cod", "count": 1, "binds": "by 4 of its 4 possible donor atoms", "distances_Å": {"Ir–C": [2.091, 2.1, 2.101, 2.105]}, "sum_of_those_bonds'_orders": 2.29, "ligand's_intrinsic_charge_e": -0.45}], "angles_degrees": {"Cp–Ir–cod": [180]}, "centre's_charge_e": {"intrinsic": 0.82, "Bader": 0.56}, "dipole_moment_D": 0.9, "highest_filled_level_eV": -5.67, "orbital_gap_eV": 5.47, "zero_point_energy_kJ_per_mol": 703.3, "entropy_at_298_K_J_per_mol_K": 458, "strongest_harmonic_infrared_bands_[cm⁻¹,km/mol]": [[822, 66], [3009, 131], [3060, 106], [3116, 52], [3136, 93]], "atoms_Å": "Ir 0.000 0.000 0.000; C 0.529 0.474 -2.075; C -0.030 1.673 -1.528; C -1.365 1.393 -1.168; C -1.652 0.036 -1.514; C -0.493 -0.528 -2.109; H 1.530 0.369 -2.464; H 0.483 2.612 -1.397; H -2.051 2.079 -0.695; H -2.598 -0.462 -1.370; H -0.403 -1.522 -2.517; C 0.137 0.827 2.923; C 1.585 0.470 2.602; C 1.768 0.217 1.114; C 1.695 -1.097 0.545; C 1.389 -2.340 1.346; C 0.127 -2.168 2.187; C -0.819 -1.160 1.554; C -0.819 0.225 1.921; H -0.133 0.533 3.946; H 0.018 1.912 2.876; H 2.247 1.280 2.916; H 1.907 -0.409 3.165; H 2.449 0.907 0.622; H 2.337 -1.283 -0.313; H 2.248 -2.628 1.966; H 1.236 -3.157 0.636; H 0.373 -1.850 3.203; H -0.385 -3.127 2.292; H -1.781 -1.572 1.260; H -1.782 0.729 1.882"}}, {"species": "IrCp", "name": "(cyclopentadienyl)iridium", "formula": "C5H5Ir", "spin": "triplet", "⟨S²⟩_in_ωB97M-V": 2.017, "spins_tried": ["singlet", "triplet", "quintet"], "electronic_energies_of_other_low_spins_over_this_one_kJ_per_mol": {"broken-symmetry singlet (a mixture of spins, with ⟨S²⟩ = 1.01 in ωB97M-V)": {"ωB97M-V": 25.7, "PBE0-D3(BJ)": 28.3, "r²SCAN-D4": 26.3, "ωB97M(2)": 25.9}}, "starts_relaxed": {"by the learned potential": 78, "by DFT, until clearly higher": 4}, "in_PBE0-D3(BJ)": {"bonds_to_the_centre": [{"ligand": "Cp", "count": 1, "binds": "by 5 of its 5 possible donor atoms", "distances_Å": {"Ir–C": [2.088, 2.088, 2.264, 2.265, 2.333]}, "sum_of_those_bonds'_orders": 2.13, "ligand's_intrinsic_charge_e": -0.32}], "centre's_charge_e": {"intrinsic": 0.33, "Bader": 0.13}, "centre's_intrinsic_spin_population": 1.52, "dipole_moment_D": 1.0, "highest_filled_level_eV": -4.93, "orbital_gap_eV": 2.47, "zero_point_energy_kJ_per_mol": 216.4, "entropy_at_298_K_J_per_mol_K": 322, "strongest_harmonic_infrared_bands_[cm⁻¹,km/mol]": [[135, 24], [544, 49], [788, 31], [1123, 25], [1362, 22]], "atoms_Å": "Ir 0.000 0.000 0.000; C -1.245 1.192 1.178; C -0.850 -0.005 1.907; C 0.547 0.110 2.194; C 1.005 1.328 1.633; C -0.082 2.013 1.035; H -2.252 1.457 0.894; H -1.512 -0.781 2.257; H 1.147 -0.612 2.725; H 2.032 1.663 1.625; H -0.038 2.970 0.541"}}, {"species": "cod", "name": "1,5-cyclooctadiene", "formula": "C8H12", "smiles": "C1=C\\CC/C=C\\CC/1", "spin": "singlet"}], "run_times": ["search over shapes, conformers and spins, with the learned potential OrbMol-v2, 3 runs (11 to 31 atoms): 30 to 294 s each on 4 vCPUs (AMD EPYC).", "PBE0-D3(BJ) relaxations and vibrations, in the DFT code (31 atoms): 364 s on 16 vCPUs (AMD EPYC).", "single points in four functionals, with PBE0's charges and bond orders, in the DFT code (31 atoms): 269 s on 16 vCPUs (AMD EPYC).", "PBE0-D3(BJ) relaxations and vibrations, in the DFT code, 2 runs (11 to 20 atoms): 44 to 713 s each on 8 vCPUs (AMD EPYC).", "single points in four functionals, with PBE0's charges and bond orders, in the DFT code, 3 runs (11 to 20 atoms): 51 to 452 s each on 8 vCPUs (AMD EPYC).", "PBE0 single points without and with spin–orbit coupling, in the DFT code (31 atoms): 21 s on 16 vCPUs (AMD EPYC).", "CCSD(T) in a triple-zeta basis, and MP2 in a quadruple-zeta one, in the DFT code (31 atoms): 109 s on one H200.", "PBE0 single points without and with spin–orbit coupling, in the DFT code (11 atoms): 68 s on 4 vCPUs (AMD EPYC).", "CCSD(T) in a triple-zeta basis, and MP2 in a quadruple-zeta one, in the DFT code, 2 runs (11 to 20 atoms): 336 to 853 s each on 16 vCPUs (AMD EPYC).", "PBE0 single points without and with spin–orbit coupling, in the DFT code (20 atoms): 7 s on 8 vCPUs (AMD EPYC).", "PBE0-D3(BJ) single points of the two unrelaxed fragments, in the DFT code (11 atoms): 21 s on 8 vCPUs (AMD EPYC)."]}